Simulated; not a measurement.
{"formula": "HfTcSn", "space_group": "I4/mmm", "property": "optical response and colour of a metal", "method": {"name": "r²SCAN", "program": "dft", "known_error": "In our tests on 21 metals, its reflectance near 633 nm missed the measured one by 4 percentage points in the median, but by 19 to 28 in copper, TiN and AuAl₂, and in an earlier test by 38 in VN."}, "notes": ["The spectrum is that of independent particles, without local fields or spin–orbit coupling. The free electrons' damping isn't calculated, but taken as 0.1 eV. The transitions between bands are smeared by 0.1 eV, and their lifetimes, which would smooth peaks and dips, are left out.", "A reflectance is a flat surface's at normal incidence, and the colour is that of its mirror reflection in daylight. They and ε are means over polarisations. The film is free-standing and has that mean ε, and the sunlight is AM1.5G. The sphere is far smaller than the wavelength, and a value for a range is a mean over photon energy. The dip is the lowest clear local minimum from 390 to 750 nm, and its place is only rough.", "The lowest plasmon is taken as the first energy at which ε₁ rises through zero with an ε₂ under 2, or under 5 if that zero is sharp. The strongest peak of energy loss can lie far higher. Over 8 eV ε₁ often grazes zero, so the plasmon can be many eV wide, and another zero could have counted. Its energy hasn't been tested against measurement."], "values": {"unscreened_plasma_energy_of_free_electrons_eV": 2.24, "least_unscreened_plasma_energy_over_polarisations_eV": 1.08, "polarisation_of_plasmon_and_onset": "across c", "lowest_plasmon_eV": 17.42, "interband_onset_eV": null, "reflectance_percent": {"450 nm": 47, "550 nm": 49, "633 nm": 49, "650 nm": 50}, "permittivity_at_633_nm": {"ε1": 13, "ε2": 19}, "dip_in_reflectance": {"wavelength_nm": 450, "reflectance_percent": 47}, "interband_ε2": {"0.5 eV": 13, "0.75 eV": 13, "1 eV": 15, "1.25 eV": 15, "1.5 eV": 19, "2 eV": 20, "3 eV": 22, "5 eV": 13}, "colour_CIELAB": {"L*": 75, "a*": 0, "b*": 1, "C*": 1}, "sunlight_absorbed_by_an_opaque_piece_percent": 51, "daylight_through_a_10_nm_film_percent": 21, "width_of_hyperbolic_range_eV": 0.0, "absorption_of_a_small_sphere_in_water_um2_per_um3": {"400 to 700 nm": 9.1, "700 to 1350 nm": 2.8}, "mean_interband_ε2_from_800_to_2500_nm": 15}, "structure": {"cell": {"a": 4.336, "c": 13.133}, "sites": [["Hf", "4e", 0, 0, 0.1288], ["Tc", "4c", 0, 0.5, 0], ["Sn", "4e", 0, 0, 0.3645]], "relaxed_in": "r²SCAN", "starting_structure": "a guess, made by putting other elements into another crystal's structure, and relaxing or resizing it with learned potentials"}, "ground_state": {"method": "r²SCAN", "program": "dft", "energy_above_hull_meV_per_atom": 0, "magnetic_order": "none"}, "notes_on_the_results": {"notes": ["The free electrons' plasma energy is 2.24 eV (2.6 across c and 1.1 along c). The plasmon is given for light polarised across c, where the crystal conducts best. That polarisation's ε₁ first rises through zero at 0.58 eV, but with an ε₂ of 18 that is too damped to count as a plasmon. The lowest zero that is sharp, or has little loss, is the plasmon at 17.42 eV.", "Up to 8 eV, the mean ε₂ of the transitions between bands has a local peak of 25 at 1.7 eV. For light polarised across c, the ε₂ of the transitions between bands is already over 1 at 0.3 eV, the lowest energy that is looked at, so no onset is given. A clear window, in which it stays under 1 just above the plasmon, is looked for only where the plasmon lies under 5 eV.", "At 633 nm, depending on the polarisation, it reflects 48% across c and 52% along c, a contrast of 4 points.", "The absorption of a small sphere of it in water has no strong, clear peak between 0.5 and 5 eV, but rises to 44 μm² per μm³ by 5 eV. The sphere's plasmon needs ε₁ near −3.5 and a small ε₂.", "From 3.29 eV to 4.26 eV, ε₁ is negative for one polarisation and positive for another, and that is the widest of several such stretches. But to count as hyperbolic it has to be larger in size than ε₂ in both, and no such range is 0.05 eV wide. Within that stretch it comes nearest at 4.16 eV, where ε is −1.8 + 15i across c and 2.5 + 20i along c."]}, "run_times": {"this_property": ["r²SCAN single point with independent-particle optics (6 atoms, 512 k-points, 112 bands, k·p interpolation between the k-points): 61 s on 4 vCPUs (Intel Xeon)."]}}